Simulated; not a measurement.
{"formula": "Er3CoGaS7", "space_group": "P6_3", "property": "a calculation that gave no result", "of": {"calculation": "the analysis of the band edges"}, "method": {"name": "the analysis of the band edges, for the crystal as relaxed in r²SCAN", "program": "our DFT code"}, "notes": ["The remaining notes are on the crystal's structure and ground state.", "Er is calculated as trivalent, with its 4f electrons held in the core, so their moment and levels are left out. Its PAW file is pslibrary's, regenerated with an added f projector that was set by agreement with VASP.", "r²SCAN can choose the wrong magnetic order, or give one to a crystal that really has none."], "caution": "The crystal's structure or ground state is in some doubt; see the notes after the results.", "structure": {"cell": {"a": 9.509, "c": 6.121}, "sites": [["Er", "6c", 0.1554, 0.3774, 0], ["Co", "2a", 0, 0, 0.33], ["Ga", "2b", "1/3", "2/3", 0.4274], ["S", "2b", "1/3", "2/3", 0.7937], ["S", "6c", 0.0876, 0.5679, 0.2667], ["S", "6c", 0.1043, 0.2372, 0.5948]], "relaxed_in": "r²SCAN", "starting_structure": "a calculated one from the Materials Project"}, "ground_state": {"method": "r²SCAN", "program": "our DFT code", "energy_above_hull_meV_per_atom": 37, "magnetic_order_without_4f_moments": "antiferromagnetic", "kind_of_order_is_decided_in_this_method": false}, "notes_on_the_results": {"notes": ["Our DFT code has no result, since this run didn't finish.", "The remaining notes are on the crystal's structure and ground state.", "The magnetic order is undecided, since the states that were compared may fill their orbitals differently.", "In its magnetic order, a distortion shifts atoms by up to 0.03 Å, which is averaged out in the structure that is given.", "Without a U, the gap in r²SCAN of a compound with moments on an open d shell can be several times too narrow."]}, "run_times": {"this_calculation": ["Our DFT code, r²SCAN single point with density of states, with its SCF unconverged, 2 runs (96 atoms, 45 k-points, 162-point k-mesh for the density of states, spin-polarised): 4.6 to 9.4 h each on 16 vCPUs (AMD EPYC).", "Our DFT code, r²SCAN single point with density of states, out of memory (96 atoms, 45 k-points, 162-point k-mesh for the density of states, spin-polarised): 11 s on 32 vCPUs (AMD EPYC).", "Together these used 224 vCPU-hours."]}}